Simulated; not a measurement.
{"formula": "MoNi5Zn4", "space_group": "P4/mmm", "property": "relaxed structure and formation energy", "method": {"name": "r²SCAN", "program": "dft", "known_error": "On alloys and other crystals with few anions or none in our tests, it missed measured formation enthalpies by 0.05 eV per atom and volumes by 1.5% on average. Its competing phases and elements may have used any of our builds. Put on one zero, their energies agreed within 0.13 meV per atom in nine of ten, but about one magnetic run in fifty ended in another state."}, "notes": ["A learned potential took the relaxation's first steps, and DFT finished it. No distortion of lower symmetry was looked for, except any that an order of spins or orbitals brings, so the crystal may be unstable against one.", "The hull is built from a list of measured and predicted phases of these elements, in the same method. Most of those were relaxed by a learned potential and then loosely by DFT, which in a few left the potential's cell as it was.", "In our tests the cohesive energies of 22 transition metals missed by 0.4 eV per atom on average, and a compound carries its elements' errors in proportion.", "The states at the Fermi level are averaged over about 0.1 eV.", "A label such as Ni1 counts that element's sites, in the structure's order.", "The formation energy is relative to bcc Mo, ferromagnetic fcc Ni and hcp Zn.", "Our list of phases has no other structure of this formula, so none was compared."], "structure": {"cell": {"a": 2.656, "c": 16.759}, "sites": [["Mo", "1a", 0, 0, 0], ["Ni", "1d", 0.5, 0.5, 0.5], ["Ni", "2h", 0.5, 0.5, 0.1092], ["Ni", "2h", 0.5, 0.5, 0.305], ["Zn", "2g", 0, 0, 0.208], ["Zn", "2g", 0, 0, 0.4026]], "relaxed_in": "r²SCAN", "before_relaxation": {"source": "a calculated one from the Alexandria database", "space_group": "P4/mmm", "cell": {"a": 2.696, "c": 16.96}, "sites": [["Mo", "1a", 0, 0, 0], ["Ni", "1d", 0.5, 0.5, 0.5], ["Ni", "2h", 0.5, 0.5, 0.1081], ["Ni", "2h", 0.5, 0.5, 0.3042], ["Zn", "2g", 0, 0, 0.2069], ["Zn", "2g", 0, 0, 0.402]]}}, "values": {"formation_energy_eV_per_atom": -0.199, "energy_above_hull_meV_per_atom": 11, "cohesive_energy_eV_per_atom": 3.68, "band_gap_eV": 0.0, "states_at_fermi_level_per_eV_per_atom": 0.42, "unenhanced_sommerfeld_coefficient_mJ_per_K2_per_mol_of_atoms": 1.0, "density_g_per_cm3": 9.14, "volume_Å3_per_atom": 11.82, "magnetic_order": "none", "dimensions_of_bonding": 3, "is_polar": false, "nearest_neighbours_Å": {"Ni–Zn": 2.48, "Mo–Ni": 2.62}, "neighbours": {"Mo": "8 Ni at 2.62 Å and 4 Mo at 2.66 Å [cuboctahedron]", "Ni1": "8 Zn at 2.49 Å and 4 Ni at 2.66 Å [cuboctahedron]", "Ni2": "4 Zn at 2.50 Å, 4 Mo at 2.62 Å and 4 Ni at 2.66 Å [cuboctahedron]", "Ni3": "8 Zn (4 at 2.48 and 4 at 2.49 Å) and 4 Ni at 2.66 Å [cuboctahedron]", "Zn1": "8 Ni (4 at 2.48 and 4 at 2.50 Å) and 4 Zn at 2.66 Å [cuboctahedron]", "Zn2": "8 Ni at 2.49 Å and 4 Zn at 2.66 Å [cuboctahedron]"}, "shortest_distances_of_other_pairs_Å": {"Mo–Zn": 3.49}, "lowest_mixture_of_other_formulas": [{"formula": "NiZn", "space_group": "P4/mmm", "share_of_atoms": 0.8, "formation_energy_eV_per_atom": -0.254, "structure_is_from": "the Materials Project"}, {"formula": "MoNi3", "space_group": "Pmmn", "share_of_atoms": 0.133, "formation_energy_eV_per_atom": -0.054, "structure_is_from": "the Materials Project"}, {"formula": "Mo", "share_of_atoms": 0.067}], "energy_above_that_mixture_meV_per_atom": 11}, "notes_on_the_results": {"notes": ["No lower state came from starting with parallel or opposed spins. The first, coarse run had moments, which died in the relaxation."]}, "run_times": {"relaxation_and_ground_state": ["The learned potential PET-OMat, first guess at the structure, which DFT may not use (10 atoms): 9 s on 4 vCPUs (AMD EPYC).", "r²SCAN single point, 9 runs (10 atoms): from 9 s (72 k-points, spin-polarised) to 31 s (507 k-points, spin-polarised, light settings) on 4 vCPUs (AMD EPYC), summing to 2.7 min.", "r²SCAN single point, 4 runs (20 atoms, spin-polarised, light settings): from 13 s (196 k-points) to 18 s (200 k-points) on 16 vCPUs (AMD EPYC), summing to 62 s.", "r²SCAN relaxation, 2 runs (10 atoms, 392 k-points, spin-polarised, 6 steps): 16 to 19 s each on 16 vCPUs (AMD EPYC).", "r²SCAN single point with band energies (10 atoms, 484 k-points, bands at 214 k-points): 11 s on 16 vCPUs (AMD EPYC).", "Together these used 40 vCPU-minutes."]}}